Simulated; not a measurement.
{"step": "CH* → C* + H*", "face": "RuAl(100)", "about": "Part of a network of reactions for the thermal atomic layer deposition of RuAl on itself. The slab was cut from the crystal at rev-vdW-DF2's lattice (a = 2.993 Å), and is 8.8 Å thick, with its lowest 57% of atoms held and Al outermost. In rev-vdW-DF2 it had the lowest surface energy of 8 endings of 5 low-index faces that aren't polar, each in its smallest cell, at chemical potentials midway between those of the film's equilibria with its two neighbouring solids. In rev-vdW-DF2's tests of this slab with Cl, CO and an adatom, a finer k-mesh than the energies' moved an energy of adsorption by up to 0.02 eV (0.9%), a wider cell (where the site was the same) by 0.02 eV (0.9%), and more held layers by 0.02 eV (1.2%), where the percentages are of those energies' mean size.", "method": "Plane-wave PAW DFT in our DFT code. rev-vdW-DF2 made the structures and vibrations, from starts that learned potentials proposed, and r²SCAN+rVV10, optB88-vdW and RPBE are single points on those structures. optB88-vdW is close kin to rev-vdW-DF2, so their agreement shows little, and RPBE has no dispersion, so it binds large fragments too weakly. A star marks what is adsorbed. Each fragment is alone in its cell on a clean face, where a film that grows is crowded and rough. Energies are electronic, with no zero-point energy unless they say so. The slab is Al48Ru36, with its lowest 48 atoms held, in a cell of 1.07 nm² by 25 Å, with a dipole correction. Its k-mesh is 2×2 shifted for structures and 3×3 for energies, which are extrapolated from a Gaussian smearing of 0.2 eV. Each energy had a search for lower electronic states. rev-vdW-DF2's also tested for a magnet, and the other methods have spin only where it found one. Wavenumbers are with the slab held still, so by the reduced mass the stretch of a bond to one of its atoms is too low, by up to about half where that atom is much the lighter. Reactants and products are each at their lowest found, and apart, from runs that aren't among those timed here. Atoms count as bonded within 1.22 times the sum of their covalent radii plus 0.1 Å, and hollows of different stacking aren't told apart.", "search": "The learned potential PET-MAD began 18 scans and 40 guesses with the bonds half made, and refined the lowest, which it also tried at 24 other places. Another learned potential climbed from 32 copies of the lowest tops. DFT tried 2 of the lowest paths, and a lower one may exist. Moves between sites and conformers are taken to be faster than the step. One calculator jumped between all these structures, which is the likely cause of any warning on its trajectory's energy.", "known_errors": ["Against 15 barriers of small molecules on Ru, Rh, Ir and NiAl, derived from measurements (three are those of functionals that match molecular beams, one of them RPBE), the mean absolute error was 0.41 eV (46% of the mean size) in rev-vdW-DF2, 0.50 (55%) in r²SCAN+rVV10, 0.35 (39%) in optB88-vdW and 0.16 (18%) in RPBE. On average rev-vdW-DF2 put the 7 from the gas 0.56 eV (77%) too low, the 5 splittings on the surface 0.29 eV (31%) too low and the 3 recombinations 0.28 eV (22%) too high. In rev-vdW-DF2, 29 differences between them of over 0.2 eV (0.87 on average) were 58% off, and 86% had the right sign. So rev-vdW-DF2 missed our pass mark (0.2 eV and 25%, with differences under 50% off and 85% right in sign). RPBE met it. Trends between faces are barely tested. No measured case had a halogen, a precursor or a large ligand, or was on Mo or a silicide.", "A random 162 steps were searched again on PET-MAD alone, about three times as hard and from another seed. In rev-vdW-DF2 its top was over 0.1 eV lower (about 14% of a typical barrier) in 24, and that much higher in 11. Only 10 of the lower ones were converged saddles that lead to the products, and those were at most 0.5 eV lower.", "As a test of the program alone, VASP made r²SCAN+rVV10 single points on the same structures for 1099 steps of smaller fragments without spin. Its barriers differed from our DFT code's by a mean 0.004 eV (0.6% of their mean size), and by at most 0.03."], "outcome": "The top is a saddle that was converged on DFT's forces, with a negative curvature along its mode. DFT relaxations from its two sides gave the structures before and after it. Those could stop at 0.05 eV/Å, so either may be a shelf and no true minimum.", "top_above_the_reactants_eV": {"rev-vdW-DF2": 1.45, "r²SCAN+rVV10": 1.45, "optB88-vdW": 1.48, "RPBE": 1.62, "range": "0.17 eV, 11% of their mean size (0.03 eV without RPBE)"}, "reaction_energy_eV": {"rev-vdW-DF2": 0.53, "r²SCAN+rVV10": 0.76, "optB88-vdW": 0.42, "RPBE": 0.43, "range": "0.34 eV, 64% of their mean size (0.34 eV without RPBE)", "signs": "agree"}, "rates": {"about": "By transition-state theory, at kT/h over the highest in free energy of the top and the two sides, with no tunnelling, diffusion or count of equivalent paths. Where two fragments meet, a constant is per site, and is to be multiplied by both coverages. The adsorbate's atoms vibrate harmonically on a rigid slab, with imaginary modes and those under 50 cm⁻¹ raised to that, which understates the entropy of what is loosely bound.", "°C": [200, 300, 400], "forward": {"rev-vdW-DF2_zero_point_change_to_the_top_eV": -0.09, "rev-vdW-DF2_prefactor_over_the_top_at_300_°C_per_s": "7.3e+12", "log10_rate_constant_per_s": {"rev-vdW-DF2": [-1.7, 0.8, 2.6], "r²SCAN+rVV10": [-1.7, 0.9, 2.7], "optB88-vdW": [-2.0, 0.6, 2.4], "RPBE": [-3.5, -0.6, 1.4], "range": [1.8, 1.5, 1.3], "range_without_RPBE": [0.3, 0.3, 0.3]}}, "backward": {"rev-vdW-DF2_zero_point_change_to_the_top_eV": -0.03, "rev-vdW-DF2_prefactor_over_the_top_at_300_°C_per_s": "1.2e+13", "log10_rate_constant_per_s": {"rev-vdW-DF2": [3.5, 5.2, 6.4], "r²SCAN+rVV10": [6.0, 7.3, 8.2], "optB88-vdW": [2.1, 4.0, 5.4], "RPBE": [0.7, 2.9, 4.4], "range": [5.3, 4.4, 3.8], "range_without_RPBE": [3.9, 3.3, 2.8]}}}, "in_rev-vdW-DF2": {"apart": {"CH*": "C to 4 Al and 1 Ru", "C*": "C to 4 Al and 1 Ru", "H*": "H to 1 Al"}, "along_the_path": {"before": {"eV_against_the_top_on_the_structures_mesh": -1.21, "parting_C1–H2_Å": 1.11, "bonded": "C to 2 Al and 2 Ru"}, "top": {"eV_against_the_top_on_the_structures_mesh": 0.0, "parting_C1–H2_Å": 1.67, "bonded": "C to 2 Al and 2 Ru; H to 1 Ru"}, "after": {"eV_against_the_top_on_the_structures_mesh": -0.09, "parting_C1–H2_Å": 2.23, "bonded": "C to 2 Al and 2 Ru; H to 2 Al and 1 Ru"}}, "at_the_top": {"bonds_to_the_slab_Å": {"C1–Al(s)": [1.88, 1.88], "C1–Ru(s)": [2.25, 2.42], "H2–Ru(s)": [1.68]}, "bader_charge_e": -1.93, "bader_charges_e": {"C1": -1.74, "H2": -0.19}, "work_function_eV": {"clean": 3.36, "with_it": 3.6}, "d_band_centre_of_the_bonded_atoms_when_clean_eV": -1.24, "largest_move_of_a_slab_atom_Å": 0.41, "wavenumbers_cm-1": "676i 237 380 478 877 1646", "structure_Å": "C1 0.00 0.00 0.70; H2 1.38 -0.92 0.55; Ru(s) -1.06 0.70 -1.16; Ru(s) 1.32 -0.88 -1.13; Al(s) -0.93 -1.57 0.24; Al(s) 1.09 1.46 0.24"}}, "run_times": ["a search for a fragment's poses with the learned potential PET-MAD (86 atoms): 86 s on 16 vCPUs (AMD EPYC).", "a search for a step's saddles with the learned potential PET-MAD (86 atoms): 1,120 s on 16 vCPUs (AMD EPYC).", "rev-vdW-DF2 search for a saddle and its ends in our DFT code, with the learned potential PET-MAD choosing the steps (86 atoms): 562 s on 16 vCPUs (AMD EPYC).", "rev-vdW-DF2 relaxation of a slab in our DFT code (84 atoms): 28 s on 16 vCPUs (AMD EPYC).", "rev-vdW-DF2 single point on a slab in our DFT code, with a search for lower electronic states, 3 runs (84 to 86 atoms): 19 to 358 s each on 16 vCPUs (AMD EPYC).", "r²SCAN+rVV10 single point on a slab in our DFT code, with a search for lower electronic states, 2 runs (84 to 86 atoms): 89 to 142 s each on 16 vCPUs (AMD EPYC).", "optB88-vdW single point on a slab in our DFT code, with a search for lower electronic states, 2 runs (84 to 86 atoms): 42 to 46 s each on 16 vCPUs (AMD EPYC).", "RPBE single point on a slab in our DFT code, with a search for lower electronic states, 2 runs (84 to 86 atoms): 21 to 50 s each on 16 vCPUs (AMD EPYC).", "searches for saddles and their ends with a learned potential, and not DFT (86 atoms): 16 s on one shared H100.", "rev-vdW-DF2 force constants of an adsorbate by finite differences in our DFT code (86 atoms): 206 s on 16 vCPUs (AMD EPYC)."]}